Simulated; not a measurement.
{"material": "amorphous Al₇₃Si₂₂Ba₅ oxide", "nominal_atomic_percent": {"Al": 28.24, "Ba": 1.93, "O": 61.32, "Si": 8.51}, "how_its_cells_were_made": "The learned potential PET-MAD-S 1.6 cooled 6 melts of about 100 atoms (starting temperature 3700 to 4100 K) at 81 to 89 K/ps, with its pressure corrected to DFT's, to 45% of their starting temperature, and then to 300 K in a few ps. VASP, in r²SCAN+rVV10 without spin, then relaxed each glass's atoms and volume at 0 K. Springs kept the hot anions from pairing. So fast a quench leaves more disorder than a real glass has, and the composition may really crystallise or unmix.", "cell": "Number 4 of 6. One cell's values scatter about the glass's.", "atoms_in_the_cell": {"Al": 28, "Ba": 2, "O": 62, "Si": 9}, "structure": {"method": "A learned potential's quench, last relaxed in r²SCAN+rVV10 by our DFT code.", "cubic_cell_side_angstrom": 10.611, "positions_angstrom": {"Al": [[10.17, 1.69, 2.06], [2.52, 7.06, 1.14], [7.16, 4.88, 8.76], [8.01, 3.2, 0.96], [0.69, 9.26, 5.5], [1.11, 10.26, 0.11], [4.14, 5.54, 8.96], [2.37, 6.56, 6.22], [1.49, 4.07, 1.24], [9.72, 10.38, 7.61], [4.93, 7.59, 10.36], [10.24, 7.0, 4.54], [6.47, 0.94, 1.67], [8.01, 8.93, 5.63], [7.63, 6.1, 0.54], [5.38, 7.67, 6.99], [8.96, 7.74, 9.52], [9.03, 2.88, 9.0], [7.43, 5.83, 5.7], [3.71, 9.62, 6.04], [9.81, 5.56, 7.21], [7.51, 1.21, 7.42], [5.82, 2.48, 9.48], [4.71, 10.61, 8.45], [2.92, 1.92, 6.69], [8.83, 0.14, 0.07], [1.02, 3.7, 7.21], [7.88, 2.46, 4.22]], "Ba": [[3.08, 1.34, 3.27], [5.27, 8.12, 3.31]], "O": [[8.04, 5.24, 7.33], [2.56, 10.61, 1.02], [3.92, 7.73, 5.86], [2.31, 2.86, 8.08], [5.44, 4.33, 9.23], [8.22, 4.41, 10.22], [0.96, 5.3, 6.6], [6.17, 7.04, 0.89], [10.33, 0.18, 1.07], [0.46, 1.32, 3.54], [1.19, 7.49, 5.19], [5.14, 9.39, 7.22], [7.0, 7.58, 6.22], [4.16, 2.93, 5.97], [3.35, 0.38, 7.29], [10.21, 7.02, 8.43], [4.94, 0.06, 1.76], [7.6, 6.66, 9.41], [8.11, 10.06, 6.96], [9.26, 6.03, 5.56], [7.1, 9.78, 4.4], [2.24, 9.99, 5.1], [5.13, 7.0, 8.62], [1.22, 8.78, 9.79], [9.61, 8.64, 4.92], [7.51, 10.35, 1.05], [10.19, 3.94, 8.16], [0.41, 9.18, 7.35], [4.1, 1.63, 9.52], [1.08, 8.09, 1.61], [6.35, 1.49, 3.41], [2.23, 7.35, 7.82], [10.09, 6.37, 2.96], [9.18, 9.53, 9.38], [3.17, 6.48, 2.68], [0.08, 3.18, 1.41], [5.7, 5.32, 6.17], [8.49, 2.23, 2.48], [7.33, 2.98, 8.37], [1.34, 2.43, 5.87], [6.37, 2.39, 0.61], [8.86, 1.94, 10.5], [5.07, 4.67, 3.08], [9.23, 1.39, 8.02], [3.3, 5.2, 4.94], [9.39, 2.57, 5.13], [2.54, 3.92, 2.69], [3.46, 5.15, 7.37], [1.4, 1.02, 9.6], [10.45, 0.28, 5.89], [7.26, 4.05, 4.43], [9.28, 7.09, 0.6], [2.48, 3.39, 10.6], [1.1, 5.77, 0.91], [3.83, 8.35, 1.15], [6.2, 0.91, 8.56], [6.98, 1.51, 5.72], [6.99, 6.41, 3.93], [4.59, 9.53, 9.88], [7.46, 4.78, 1.85], [4.7, 0.02, 4.87], [3.52, 6.34, 10.4]], "Si": [[0.96, 8.05, 8.4], [0.06, 1.64, 5.08], [2.53, 2.16, 9.59], [0.02, 6.88, 1.56], [3.5, 5.06, 3.29], [6.67, 5.0, 3.26], [6.22, 0.48, 4.69], [4.31, 4.55, 6.12], [3.96, 9.91, 0.75]]}}, "density": {"method": "The volume that VASP's r²SCAN+rVV10 gave after the learned potential's quench.", "known_error": "It was 4% from the measured density (root mean square) in 45 oxide glasses and dense films.", "g_per_cm3": 3.16}, "thermal_conductivity": {"method": "Calculated by the harmonic theory of Allen and Feldman, in r²SCAN+rVV10 without spin, by our plane-wave PAW DFT code. That relaxed the cell's atoms again at its volume, to 0.003 eV/Å, and found its force constants by perturbation theory, at 500 eV and Γ. They were interpolated to 4×4×4 wavevectors, with the long-ranged forces of the Born charges. A mode's diffusivity sums its couplings to the others by the heat flux, and we gave that sum's delta function a Gaussian's standard deviation of 1.5 meV, which is four spacings of the lower half of the modes. The modes have Bose–Einstein statistics, and the structure is frozen at every temperature. Anharmonicity, the long free paths of sound waves, any electrons' heat and a film's interfaces are left out.", "known_error": "It usually reads low, and it failed its check on films. For about 55 bulk oxide glasses at room temperature, it gave a median 0.8 of the measured value, and 0.65 to 1.1 for eight in ten. About a quarter of those were measured as diffusivities, which we multiplied by our own heat capacities. For 19 oxide and nitride films the median was 0.8 too, but that range was 0.5 to 1.6, and it predicted the changes between one laboratory's films no better than assuming none. In–Zn and In–Ga–Zn oxides read 0.45 to 0.75, and no oxide of Hf or Zr could be checked. Other temperatures are nearly unchecked, and the cold values can be much lower still, as Si₃N₄'s was at 100 K.", "at_300_k_w_per_m_k": 1.2, "along_x_y_and_z_at_300_k_w_per_m_k": [1.27, 1.21, 1.13], "by_temperature_w_per_m_k": {"100 K": 0.492, "150 K": 0.755, "200 K": 0.953, "250 K": 1.1, "300 K": 1.2, "400 K": 1.34, "500 K": 1.42, "600 K": 1.47}}, "dielectric_response": {"method": "Perturbation theory in r²SCAN+rVV10 by our DFT code, on a shifted 2×2×2 mesh, with the ions' part from the harmonic modes at Γ. One soft mode can dominate that part in a cell.", "known_error": "These weren't themselves checked against measurements. In 356 oxide cells both constants were a median 2% above those of a method in VASP, whose static constant erred by about 25% against measured oxides. That one was 1.6 to 1.8 times too high for five of nine films with much La or Zr, and only 0.4 to 0.6 of the four highest measured constants, those of Nb₂O₅, SrTa₂O₆, LaLuO₃ and a bismuth borate.", "electronic_dielectric_constant": 2.69, "static_dielectric_constant": 7.73, "mean_born_charges_e": {"Al": 2.77, "Ba": 2.65, "O": -1.78, "Si": 3.09}}, "run_times": ["r²SCAN+rVV10 relaxation, perturbation theory with a field and Allen–Feldman sums in our DFT code (101 atoms): 370 s on 16 vCPUs (AMD EPYC)."]}